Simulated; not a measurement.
{"formula": "GdPSeS3", "space_group": "P2_1/m", "property": "magnetic ground state among collinear orders", "method": {"name": "r²SCAN+rVV10", "program": "dft", "known_error": "On compounds whose moments are Gd's in our tests, it told rightly whether a magnet has a net moment or is an antiferromagnet in 74 of 88, and gave a net moment to 14 of the 68 antiferromagnets. Its competing phases and elements may have used any of our builds. Put on one zero, their energies agreed within 0.13 meV per atom in nine of ten, but about one magnetic run in fifty ended in another state."}, "notes": ["The moments are spins alone, and a site's is that within a sphere whose radius is about 0.4 of its atom's shortest bond.", "The gap in r²SCAN+rVV10 is typically 20 to 30% too narrow, by our tests."], "caution": "Some of these results are doubtful; see the notes after them.", "structure": {"cell": {"a": 6.508, "b": 6.463, "c": 6.866, "beta": 93.36}, "sites": [["Gd", "2e", 0.2073, 0.25, 0.4305], ["P", "2e", 0.7028, 0.25, 0.2892], ["Se", "2e", 0.6343, 0.25, 0.6039], ["S", "2e", 0.4468, 0.25, 0.1136], ["S", "4f", 0.1069, 0.5022, 0.7538]], "relaxed_in": "r²SCAN+rVV10", "starting_structure": "a calculated one from the Open Quantum Materials Database"}, "values": {"magnetic_order": "antiferromagnetic", "kind_of_order_is_decided_in_this_method": false, "net_moment_μB_per_formula_unit": 0.0, "site_moments_μB": {"Gd": [6.98, -6.98]}, "list_of_orders": [{"order": "spins opposed in half of the Gd–Gd pairs at 4.35 Å, half at 5.04 Å, all at 6.46 Å and all at 6.87 Å", "energy_meV_per_magnetic_atom": -0.4}, {"order": "spins opposed in half of the Gd–Gd pairs at 4.35 Å, half at 5.04 Å, all at 6.46 Å and none at 6.87 Å", "energy_meV_per_magnetic_atom": -0.4}, {"order": "the ground state's order (spins opposed in all of the Gd–Gd pairs at 4.35 Å, all at 5.04 Å, none at 6.46 Å and none at 6.87 Å)", "energy_meV_per_magnetic_atom": -0.4}, {"order": "spins opposed in all of the Gd–Gd pairs at 4.35 Å, all at 5.04 Å, none at 6.46 Å and all at 6.87 Å", "energy_meV_per_magnetic_atom": -0.4}, {"order": "parallel spins", "energy_meV_per_magnetic_atom": 0}]}, "ground_state": {"method": "r²SCAN+rVV10", "program": "dft", "energy_above_hull_meV_per_atom": 11}, "notes_on_the_results": {"notes": ["By their coarse meshes of k-points, the list's energies can be several meV off.", "The lowest orders that were compared lie within 1 meV per magnetic atom of each other, so in this method the crystal would order only below about 10 K, if at all, unless other pairs of spins couple more strongly.", "The crystal's relaxation began in space group P-1 with 12 atoms in the primitive cell, and ended within 0.03 Å of the higher symmetry of space group P2_1/m.", "The magnetic order is undecided, since the lowest states are too close to rank with confidence. One of them has a net moment of 7.0 μB per formula unit, and the values are for another. Spins are opposed in all of the Gd–Gd pairs at 4.35 Å and in all at 5.04 Å. The spins form alternating (010) layers, 3.2 Å apart. The pairs that Se bridges at over 140° are Gd–Se–Gd at 6.46 Å (143°), all parallel.", "This is the lowest state found from 17 collinear starts. The list's distances and energies, per Gd, are from rougher runs with fewer k-points, on the structure relaxed from parallel spins. With the two compared states relaxed and with the full k-points, this state lies 0.4 meV per Gd below parallel spins. The gap depends on the order: in r²SCAN+rVV10 and on the same k-points, another state, with a net moment of 7.0 μB per formula unit, has a gap that is 0.14 eV narrower. The list leaves out further states, from −0.2 up."]}}